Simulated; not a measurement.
{"formula": "NiIr2Ga3", "space_group": "P4/mmm", "property": "relaxed structure and formation energy", "method": {"name": "r²SCAN", "program": "our DFT code", "known_error": "On alloys and other crystals with few anions or none in our tests, it missed measured formation enthalpies by 0.05 eV per atom and volumes by 1.5% on average. Its competing phases and elements may have used any of our builds. Put on one zero, their energies agreed within 0.13 meV per atom in nine of ten, but about one magnetic run in fifty ended in another state."}, "notes": ["A learned potential took the relaxation's first steps, and DFT finished it. No distortion of lower symmetry was looked for, except any that an order of spins or orbitals brings, so the crystal may be unstable against one.", "The values with spin–orbit coupling rest on a further run, with no atom moved. All the others leave it out. In our tests on six compounds, our DFT code and VASP differed by 0.01 eV per atom on average in the coupling's effect on the formation energy.", "The hull is built from a list of measured and predicted phases of these elements, in the same method. Most of those were relaxed by a learned potential and then loosely by DFT, which in a few left the potential's cell as it was.", "In our tests the cohesive energies of 22 transition metals missed by 0.4 eV per atom on average, and a compound carries its elements' errors in proportion.", "The states at the Fermi level are averaged over about 0.1 eV.", "A label such as Ga1 counts that element's sites, in the structure's order.", "The formation energy is relative to ferromagnetic fcc Ni, fcc Ir and α-Ga.", "Our list of phases has no other structure of this formula, so none was compared."], "structure": {"cell": {"a": 2.953, "c": 9.109}, "sites": [["Ni", "1a", 0, 0, 0], ["Ir", "2g", 0, 0, 0.3274], ["Ga", "1d", 0.5, 0.5, 0.5], ["Ga", "2h", 0.5, 0.5, 0.1524]], "relaxed_in": "r²SCAN", "before_relaxation": {"source": "a calculated one from the Alexandria database", "space_group": "P4/mmm", "cell": {"a": 2.979, "c": 9.287}, "sites": [["Ni", "1a", 0, 0, 0], ["Ir", "2g", 0, 0, 0.3274], ["Ga", "1d", 0.5, 0.5, 0.5], ["Ga", "2h", 0.5, 0.5, 0.1541]]}}, "values": {"formation_energy_eV_per_atom": -0.403, "energy_above_hull_meV_per_atom": 37, "cohesive_energy_eV_per_atom": 4.97, "band_gap_eV": 0.0, "states_at_fermi_level_per_eV_per_atom": 0.31, "unenhanced_sommerfeld_coefficient_mJ_per_K2_per_mol_of_atoms": 0.73, "density_g_per_cm3": 13.64, "volume_Å3_per_atom": 13.23, "magnetic_order": "none", "formation_energy_with_spin_orbit_eV_per_atom": -0.384, "band_gap_with_spin_orbit_eV": 0.0, "states_at_fermi_level_with_spin_orbit_per_eV_per_atom": 0.33, "dimensions_of_bonding": 3, "is_polar": false, "nearest_neighbours_Å": {"Ni–Ga": 2.51, "Ir–Ga": 2.61}, "neighbours": {"Ni": "8 Ga at 2.51 Å, 4 Ni at 2.95 Å and 2 Ir at 2.98 Å", "Ir": "8 Ga (4 at 2.61 and 4 at 2.63 Å), 4 Ir at 2.95 Å and 1 Ni at 2.98 Å", "Ga1": "8 Ir at 2.61 Å and 4 Ga at 2.95 Å", "Ga2": "4 Ni at 2.51 Å, 4 Ir at 2.63 Å and 5 Ga (1 at 2.78 and 4 at 2.95 Å)"}, "lowest_mixture_of_other_formulas": [{"formula": "IrGa", "space_group": "C2/m", "share_of_atoms": 0.467, "formation_energy_eV_per_atom": -0.441, "structure_is_by_analogy": true}, {"formula": "Ir3Ga5", "space_group": "P-4n2", "share_of_atoms": 0.267, "formation_energy_eV_per_atom": -0.517, "structure_is_from": "the Materials Project"}, {"formula": "Ni5Ga3", "space_group": "Cmmm", "share_of_atoms": 0.267, "formation_energy_eV_per_atom": -0.359, "structure_is_from": "the Materials Project"}], "energy_above_that_mixture_meV_per_atom": 37}, "notes_on_the_results": {"notes": ["The IrGa in the mixture lies 11 meV per atom below a measured form, which is in space group Pm-3m (COD 1523837).", "The relaxed crystal is itself among the listed phases, one from Alexandria.", "No lower state came from starting with parallel or opposed spins."]}, "run_times": {"relaxation_and_ground_state": ["The learned potential PET-OMat, first guess at the structure, which DFT may not use (6 atoms): 8 s on 4 vCPUs (Intel Xeon).", "Our DFT code, r²SCAN single point, 11 runs: from 6 s (6 atoms, 392 k-points, light settings) to 25 s (12 atoms, 200 k-points, spin-polarised, light settings) on 4 vCPUs (AMD EPYC), summing to 2.2 min.", "Our DFT code, r²SCAN relaxation (6 atoms, 486 k-points, 6 steps): 11 s on 4 vCPUs (AMD EPYC).", "Our DFT code, r²SCAN relaxation (6 atoms, 1,152 k-points, 4 steps): 8 s on 16 vCPUs (AMD EPYC).", "Our DFT code, r²SCAN single point with band energies (6 atoms, 588 k-points, bands at 247 k-points): 18 s on 4 vCPUs (AMD EPYC).", "Our DFT code, r²SCAN single point with density of states (6 atoms, 288 k-points, 2,304-point k-mesh for the density of states): 13 s on 4 vCPUs (AMD EPYC).", "Our DFT code, r²SCAN+SOC single point with density of states (6 atoms, 288 k-points, 2,304-point k-mesh for the density of states): 14 s on 16 vCPUs (AMD EPYC).", "Together these used 18 vCPU-minutes."]}}